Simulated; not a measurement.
{"series": "Y on Ge's site in Ge, at each charge, as a scatterer of heat", "what_changes": "the charge", "about": "These values are gathered from the members' own records, and the series may have further members that aren't given here. A pair of members is compared in the methods that have both. The methods disagree on it if two put it in opposite orders, each by more than any stated margin, and it's otherwise too close to tell if one is within that margin. Signs are counted likewise. A percentage is null where the mean size is within the margin. Agreement between methods doesn't show that they're right.", "quantities": [{"quantity": "the thermal resistivity that 1e20 defects per cm³ add at 300 K, in m K/kW", "methods_and_checks": ["Each value is from VASP's force constants in that method, our T-matrix for one defect, and phono3py's Boltzmann equation, with our own sum over the three lowest branches. HSE06 and PBEsol take part of their force constants from r²SCAN, so the three aren't independent. Scattering by free carriers is left out, and for dopants that give them the measured added resistivity is typically four times r²SCAN's. For other impurities r²SCAN's is typically off by a factor of 1.6, either way. Both missed our pass mark of 1.5. Defects nearly always lower the conductivity, so the tally of signs says little here."], "members": [{"member": "a charge of +1", "note": "It's rough in HSE06, for a reason that its own record gives. In r²SCAN the guest has moved 0.9 Å off the site of the Ge that it replaces, so it isn't a plain substitution.", "r²SCAN": 25.0, "HSE06": 23.5}, {"member": "a charge of −1", "note": "It's rough in r²SCAN and HSE06, for a reason that its own record gives. In r²SCAN the guest has moved 1.0 Å off the site of the Ge that it replaces, so it isn't a plain substitution.", "r²SCAN": 34.9, "HSE06": 31.5}], "agreement": {"HSE06 against r²SCAN": {"on_each_member's_sign": {"agree": 2, "disagree": 0}, "on_each_pair's_order": {"agree": 1, "disagree": 0}, "mean_difference": -2.45, "mean_absolute_difference_as_percent_of_the_mean_size": 8.2, "mean_absolute_difference_in_changes_between_members_as_percent_of_their_mean_size": 19.2}}}, {"quantity": "the fall in the conductivity, as a mean over directions, at 300 K with 1e20 defects per cm³, in per cent", "methods_and_checks": ["Each value is from VASP's force constants in that method, our T-matrix for one defect, and phono3py's Boltzmann equation, with our own sum over the three lowest branches. HSE06 and PBEsol take part of their force constants from r²SCAN, so the three aren't independent. Scattering by free carriers is left out, and for dopants that give them the measured added resistivity is typically four times r²SCAN's. For other impurities r²SCAN's is typically off by a factor of 1.6, either way. Both missed our pass mark of 1.5. Defects nearly always lower the conductivity, so the tally of signs says little here."], "members": [{"member": "a charge of +1", "note": "It's rough in HSE06, for a reason that its own record gives. In r²SCAN the guest has moved 0.9 Å off the site of the Ge that it replaces, so it isn't a plain substitution.", "r²SCAN": 59.2, "HSE06": 60.0}, {"member": "a charge of −1", "note": "It's rough in r²SCAN and HSE06, for a reason that its own record gives. In r²SCAN the guest has moved 1.0 Å off the site of the Ge that it replaces, so it isn't a plain substitution.", "r²SCAN": 66.9, "HSE06": 66.7}], "agreement": {"margin": 1.0, "HSE06 against r²SCAN": {"on_each_member's_sign": {"agree": 2, "disagree": 0}, "on_each_pair's_order": {"agree": 1, "disagree": 0}, "mean_difference": 0.3, "mean_absolute_difference_as_percent_of_the_mean_size": 0.8, "mean_absolute_difference_in_changes_between_members_as_percent_of_their_mean_size": 13.0}}}, {"quantity": "the guest's mean stiffness against being moved alone, as a change in per cent from that of the atom that it replaces", "methods_and_checks": ["Each value is from VASP's force constants in that method, our T-matrix for one defect, and phono3py's Boltzmann equation, with our own sum over the three lowest branches. HSE06 and PBEsol take part of their force constants from r²SCAN, so the three aren't independent. Scattering by free carriers is left out, and for dopants that give them the measured added resistivity is typically four times r²SCAN's. For other impurities r²SCAN's is typically off by a factor of 1.6, either way. Both missed our pass mark of 1.5."], "members": [{"member": "a charge of +1", "note": "It's rough in HSE06, for a reason that its own record gives. In r²SCAN the guest has moved 0.9 Å off the site of the Ge that it replaces, so it isn't a plain substitution.", "r²SCAN": -33.0, "HSE06": -36.0}, {"member": "a charge of −1", "note": "It's rough in r²SCAN and HSE06, for a reason that its own record gives. In r²SCAN the guest has moved 1.0 Å off the site of the Ge that it replaces, so it isn't a plain substitution.", "r²SCAN": -47.0, "HSE06": -48.0}], "agreement": {"margin": 2.0, "HSE06 against r²SCAN": {"on_each_member's_sign": {"agree": 2, "disagree": 0}, "on_each_pair's_order": {"agree": 1, "disagree": 0}, "mean_difference": -2.0, "mean_absolute_difference_as_percent_of_the_mean_size": 5.0, "mean_absolute_difference_in_changes_between_members_as_percent_of_their_mean_size": 14.3}}}]}